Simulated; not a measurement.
{"material": "Hf0.5Zr0.5O2 with Ca on 3.12% of the cation sites and compensating vacancies on 1.56% of the O sites, as a (001) film at 0% biaxial strain", "wanted": "its permittivity, stiffness and piezoelectric constants", "series": ["Hf0.5Zr0.5O2 with 1 X on cation sites and 1 anion vacancy, in a cell of 32 formula units, as a (001) film at 0% strain: the element X changes", "Fluorite oxides with 1 Ca on cation sites and 1 anion vacancy, in a cell of 32 formula units, as a (001) film at 0% strain: the host changes", "Hf0.5Zr0.5O2 with n Ca on cation sites and n anion vacancies, in a cell of 32 formula units, as a (001) film at 0% strain: the number n changes", "Hf0.5Zr0.5O2 with 1 Ca on cation sites and 1 anion vacancy, in a cell of 32 formula units, as a (001) film: the strain changes"], "method": "Plane-wave PAW DFT in our DFT code, at 0 K, in a neutral periodic cell of 32 formula units, Zr16Hf15CaO63, with a smooth cutoff centred at 570 eV (510 in HSE06). Structures were searched with the learned potential PET-MAD, and relaxed on the forces of r²SCAN+rVV10. The cations are in one fixed quasi-random arrangement. Vacancies and guest anions are on the lowest sites that a search of each stress-free phase found. The search for the tetragonal phase leans against forms in which Hf and Zr lose their eighth bond, so such a form can lie lower. The film is a bulk cell with no surfaces, whose plane is held at this strain from the same composition's stress-free polar phase (positive is tensile). It can stretch and shear out of that plane. The other phases are clamped to that plane, each in the lowest of the orientations that fit it best. One that wasn't found may last in an orientation that fits less well. Values in r²SCAN, PBEsol and LDA are each relaxed again in that functional, on its own lattice. Gaps are between the last filled and the first empty level on four k-points that include Γ, after a search for lower electronic states, and HSE06's are on the r²SCAN+rVV10 structures. Optical permittivities and Born charges are by perturbation theory, on k-points that our DFT code refines. The ions' harmonic response, the stiffness and the Berry phases are by finite differences on the k-point (¼, ¼, ¼).", "definitions": "Permittivities are relative and at fixed strain, stiffnesses are at fixed field, and piezoelectric constants are the proper ones. All are those of one domain, with no part from moving walls, hopping defects or a change of phase. Axes 1, 2 and 3 are x, y and z, which lie along or near each cell's a, b and c. In the polar phase a is the long axis, and c points along the polarisation as counted from the fluorite structure. The tetragonal phase has a cell like the fluorite's, and its fourfold axis is that of its largest shift, which is usually a. d33f is along the normal of the film, with the plane across it clamped. A mean is a third of the trace. Stiffnesses are the slopes of the stress in the strained state, and C13 is that of σ3. The effective polar frequency is that at which one vibration with all the Born charges' strength would give the ions' part of the permittivity. The shifts are means along axis 3, for a field or a strain along it, and linearity is tested only there. Coordinations are Hoppe's effective ones.", "known_errors": ["Mean errors of r²SCAN+rVV10 against measurements at room temperature, with marks that were set beforehand: monoclinic and polar fluorites' static permittivity, 17% on 4 values (mark 25%); bulk yttria-stabilised zirconia's static permittivity, 21% on 4 values (mark 20%) and 44% on 1 change with doping, which misses; doped tetragonal and cubic films' static permittivity, 41% on 6 values (mark 25%), which misses; yttria-stabilised zirconia's optical permittivity, 9% on 1 value (mark 10%).", "For HfO2 and its alloys alone, the sizes were off by these amounts: static permittivity −31 to +145% (8 values).", "For ZrO2 and its alloys alone, the sizes were off by these amounts: static permittivity −11 to +27% (6 values); optical permittivity +9% (1 value).", "Laboratories differ by up to about half on these permittivities. Stiffnesses, piezoelectric constants, strained films and uncompensated vacancies weren't checked against measurements.", "Against denser k-meshes, in one or two doped cells, the semilocal permittivities, stiffnesses and e33 moved by 0.2% at most, and the shears' e by under 2%, but the one k-point splits tetragonal HfO2's two equal principal values by up to 6%.", "In 16 polar cells VASP, along our DFT code's patterns of shifts, differed on average by 2.9% in the ions' part of ε33, 3.7% in e33 and 0.6% in C33.", "In 3 doped hafnias, the standard deviation between two or three quasi-random arrangements was 0 to 2% in the monoclinic phase's mean static permittivity, 1 to 5% in the polar one's, 18 to 39% in the tetragonal one's and 7 to 43% in e33.", "In 5 doped zirconias, the standard deviation between two or three quasi-random arrangements was 0 to 1% in the monoclinic phase's mean static permittivity, 1 to 10% in the polar one's, 2 to 7% in the tetragonal one's and 3 to 32% in e33."], "doubts": ["Some of these results are doubtful; see the notes after them."], "phases": {"polar orthorhombic (Pca2₁)": {"mean_static_permittivity": {"r²SCAN+rVV10": 23.0, "r²SCAN": 23.7, "PBEsol": 24.3, "LDA": 22.9}, "static_permittivity_normal_to_the_film": {"r²SCAN+rVV10": 24.7, "r²SCAN": 25.4, "PBEsol": 25.6, "LDA": 24.2}, "static_permittivity_11_22_33": {"r²SCAN+rVV10": [20.0, 24.2, 24.7], "r²SCAN": [20.5, 25.2, 25.4], "PBEsol": [21.2, 26.1, 25.6], "LDA": [20.0, 24.5, 24.2]}, "mean_optical_permittivity": {"r²SCAN+rVV10": 4.83, "r²SCAN": 4.81, "PBEsol": 5.26, "LDA": 5.26}, "e33_C_per_m2": {"r²SCAN+rVV10": -1.38, "r²SCAN": -1.21, "PBEsol": -1.28, "LDA": -1.48}, "e31_C_per_m2": {"r²SCAN+rVV10": -1.28, "r²SCAN": -1.54, "PBEsol": -1.24, "LDA": -0.88}, "e32_C_per_m2": {"r²SCAN+rVV10": -1.61, "r²SCAN": -1.59, "PBEsol": -1.52, "LDA": -1.5}, "e15_C_per_m2": {"r²SCAN+rVV10": -0.19, "r²SCAN": -0.25, "PBEsol": -0.2, "LDA": -0.11}, "e24_C_per_m2": {"r²SCAN+rVV10": 0.64, "r²SCAN": 0.64, "PBEsol": 0.68, "LDA": 0.71}, "d33f_pm_per_V": {"r²SCAN+rVV10": -3.59, "r²SCAN": -3.14, "PBEsol": -3.48, "LDA": -3.86}, "C11_C22_C33_GPa": {"r²SCAN+rVV10": [378, 388, 384], "r²SCAN": [357, 387, 387], "PBEsol": [363, 373, 370], "LDA": [397, 391, 384]}, "C23_C13_C12_GPa": {"r²SCAN+rVV10": [128, 118, 150], "r²SCAN": [128, 109, 140], "PBEsol": [127, 117, 147], "LDA": [135, 135, 166]}, "C44_C55_C66_GPa": {"r²SCAN+rVV10": [88, 85, 121], "r²SCAN": [86, 80, 116], "PBEsol": [82, 80, 114], "LDA": [86, 88, 123]}, "gap_eV": {"r²SCAN+rVV10": 3.97, "r²SCAN": 4.03, "PBEsol": 3.56, "LDA": 3.53, "HSE06": 5.11}, "lattice_constants_A": {"r²SCAN+rVV10": [5.253, 5.045, 5.084], "r²SCAN": [5.269, 5.056, 5.098], "PBEsol": [5.245, 5.039, 5.076], "LDA": [5.199, 5.001, 5.035]}, "what_explains_them_in_r²SCAN+rVV10": {"angles_deg": [89.9, 90.1, 90.0], "volume_per_cation_site_A3": 33.68, "density_g_per_cm3": 7.988, "by_element": {"Ca": {"coordination": 5.9, "bond_A": 2.298, "bader_charge_e": 1.58, "mean_born_charge_e": 2.54, "shift_against_O_pm_per_MV_per_cm": 0.94, "shift_against_O_pm_per_percent_of_strain": -1.94}, "Hf": {"coordination": 6.7, "bond_A": 2.129, "bader_charge_e": 2.73, "mean_born_charge_e": 5.22, "shift_against_O_pm_per_MV_per_cm": 0.79, "shift_against_O_pm_per_percent_of_strain": -1.01}, "Zr": {"coordination": 6.6, "bond_A": 2.143, "bader_charge_e": 2.69, "mean_born_charge_e": 5.3, "shift_against_O_pm_per_MV_per_cm": 0.87, "shift_against_O_pm_per_percent_of_strain": -1.05}, "O": {"coordination": 3.4, "bond_A": 2.137, "bader_charge_e": -1.36, "mean_born_charge_e": -2.63}}, "mean_stress_in_the_plane_GPa": 0.0, "anions'_mean_polar_shift_A": 0.275, "vacancies'_and_guest_anions'_sites": [{"what": "anion vacancy", "bonded_sites": ["Ca", "Hf", "Zr"], "nearest_dopant_A": 2.0}], "effective_polar_frequency_per_cm": 304, "ions'_part_of_the_permittivity_33": {"linear": 20.0, "between fields of ±1 MV/cm": 20.0}, "with_the_ions_clamped": {"e33_C_per_m2": 0.6, "C33_GPa": 430}, "ions'_part_of_e33_C_per_m2": {"linear": -1.98, "between strains of ±0.5%": -1.98}}}, "tetragonal (P4₂/nmc)": {"orientation": "It has its fourfold axis in the film's plane.", "mean_static_permittivity": {"r²SCAN+rVV10": 63.1, "r²SCAN": 82.4, "PBEsol": 70.5, "LDA": 50.5}, "static_permittivity_normal_to_the_film": {"r²SCAN+rVV10": 83.5, "r²SCAN": 121.1, "PBEsol": 93.7, "LDA": 64.7}, "static_permittivity's_principal_values": {"r²SCAN+rVV10": [19.0, 83.4, 87.0], "r²SCAN": [19.1, 105.3, 122.7], "PBEsol": [20.2, 92.0, 99.2], "LDA": [20.2, 63.9, 67.3]}, "mean_optical_permittivity": {"r²SCAN+rVV10": 4.86, "r²SCAN": 4.83, "PBEsol": 5.29, "LDA": 5.31}, "gap_eV": {"r²SCAN+rVV10": 4.43, "r²SCAN": 4.47, "PBEsol": 3.99, "LDA": 3.97, "HSE06": 5.58}, "lattice_constants_A": {"r²SCAN+rVV10": [5.253, 5.045, 5.071], "r²SCAN": [5.269, 5.056, 5.086], "PBEsol": [5.245, 5.039, 5.063], "LDA": [5.199, 5.001, 5.018]}, "share_of_Hf_and_Zr_with_eight_bonds_of_those_that_vacancies_allow": {"r²SCAN+rVV10": 1.0, "r²SCAN": 1.0, "PBEsol": 1.0, "LDA": 1.0}, "what_explains_them_in_r²SCAN+rVV10": {"angles_deg": [90.5, 90.2, 90.0], "volume_per_cation_site_A3": 33.6, "density_g_per_cm3": 8.008, "by_element": {"Ca": {"coordination": 6.6, "bond_A": 2.324, "bader_charge_e": 1.58, "mean_born_charge_e": 2.53, "shift_against_O_pm_per_MV_per_cm": 3.59}, "Hf": {"coordination": 6.3, "bond_A": 2.127, "bader_charge_e": 2.73, "mean_born_charge_e": 5.25, "shift_against_O_pm_per_MV_per_cm": 3.51}, "Zr": {"coordination": 6.5, "bond_A": 2.15, "bader_charge_e": 2.69, "mean_born_charge_e": 5.38, "shift_against_O_pm_per_MV_per_cm": 3.51}, "O": {"coordination": 3.2, "bond_A": 2.142, "bader_charge_e": -1.36, "mean_born_charge_e": -2.65}}, "mean_stress_in_the_plane_GPa": 1.1, "anions'_mean_tetragonal_shift_along_a_b_c_A": [0.27, 0.0, 0.02], "vacancies'_and_guest_anions'_sites": [{"what": "anion vacancy", "bonded_sites": ["Ca", "Hf", "Hf", "Zr"], "nearest_dopant_A": 2.1}], "effective_polar_frequency_per_cm": 170, "ions'_part_of_the_permittivity_33": {"linear": 78.5, "between fields of ±1 MV/cm": 82.9}}}, "monoclinic (P2₁/c)": {"orientation": "It has its long axis (when stress-free) along the film's normal and its twofold axis in the film's plane.", "mean_static_permittivity": {"r²SCAN+rVV10": 18.3, "r²SCAN": 18.8, "PBEsol": 19.2, "LDA": 18.2}, "static_permittivity_normal_to_the_film": {"r²SCAN+rVV10": 15.5, "r²SCAN": 15.9, "PBEsol": 16.2, "LDA": 15.2}, "static_permittivity's_principal_values": {"r²SCAN+rVV10": [15.1, 19.7, 20.2], "r²SCAN": [15.5, 20.3, 20.5], "PBEsol": [15.9, 20.7, 21.2], "LDA": [15.0, 19.4, 20.2]}, "mean_optical_permittivity": {"r²SCAN+rVV10": 4.7, "r²SCAN": 4.66, "PBEsol": 5.08, "LDA": 5.1}, "gap_eV": {"r²SCAN+rVV10": 4.21, "r²SCAN": 4.3, "PBEsol": 3.77, "LDA": 3.73, "HSE06": 5.35}, "lattice_constants_A": {"r²SCAN+rVV10": [5.253, 5.045, 5.28], "r²SCAN": [5.269, 5.056, 5.309], "PBEsol": [5.245, 5.039, 5.29], "LDA": [5.199, 5.001, 5.237]}, "what_explains_them_in_r²SCAN+rVV10": {"angles_deg": [98.7, 90.0, 90.0], "volume_per_cation_site_A3": 34.58, "density_g_per_cm3": 7.781, "by_element": {"Ca": {"coordination": 5.9, "bond_A": 2.271, "bader_charge_e": 1.57, "mean_born_charge_e": 2.54, "shift_against_O_pm_per_MV_per_cm": 0.46}, "Hf": {"coordination": 6.7, "bond_A": 2.123, "bader_charge_e": 2.72, "mean_born_charge_e": 5.15, "shift_against_O_pm_per_MV_per_cm": 0.43}, "Zr": {"coordination": 6.6, "bond_A": 2.137, "bader_charge_e": 2.68, "mean_born_charge_e": 5.23, "shift_against_O_pm_per_MV_per_cm": 0.45}, "O": {"coordination": 3.4, "bond_A": 2.133, "bader_charge_e": -1.35, "mean_born_charge_e": -2.59}}, "mean_stress_in_the_plane_GPa": -1.0, "vacancies'_and_guest_anions'_sites": [{"what": "anion vacancy", "bonded_sites": ["Ca", "Hf", "Zr"], "nearest_dopant_A": 2.1}], "effective_polar_frequency_per_cm": 347, "ions'_part_of_the_permittivity_33": {"linear": 11.0, "between fields of ±1 MV/cm": 11.0}}}}, "r²SCAN+rVV10_structure_of_the_polar_phase": {"cell_A": [[10.506, 0.0, 0.0], [0.0, 10.09, 0.0], [-0.023, 0.026, 10.168]], "fractional_positions": {"Ca": "0.9884 0.9919 0.9943", "Hf": "0.9824 0.9899 0.5021; 0.0148 0.7596 0.2500; 0.9817 0.4949 0.5029; 0.0147 0.2588 0.7462; 0.7332 0.7593 0.5004; 0.7304 0.2567 0.5002; 0.5172 0.7578 0.7500; 0.5157 0.7593 0.2507; 0.4886 0.4948 0.9983; 0.4831 0.4919 0.4979; 0.5173 0.2586 0.7486; 0.2631 0.9879 0.2529; 0.2334 0.7580 0.0009; 0.2320 0.7587 0.5003; 0.2518 0.2627 0.9886", "Zr": "0.0140 0.7587 0.7521; 0.9858 0.4870 0.9982; 0.0090 0.2654 0.2676; 0.7668 0.9908 0.7493; 0.7677 0.9899 0.2494; 0.7371 0.7603 0.0019; 0.7646 0.4904 0.7512; 0.7646 0.4943 0.2487; 0.7336 0.2557 0.0013; 0.4832 0.9892 0.0007; 0.4827 0.9891 0.5015; 0.5148 0.2575 0.2506; 0.2626 0.9866 0.7544; 0.2655 0.4949 0.7459; 0.2646 0.4929 0.2457; 0.2355 0.2564 0.4985", "O": "0.8636 0.8504 0.8702; 0.8822 0.8535 0.6228; 0.8674 0.8552 0.3777; 0.8760 0.8432 0.1308; 0.9346 0.5852 0.8196; 0.8164 0.5908 0.5699; 0.9331 0.5896 0.3220; 0.8157 0.5840 0.0651; 0.8679 0.3503 0.8751; 0.8821 0.3550 0.6242; 0.8637 0.3567 0.3787; 0.8887 0.3539 0.1278; 0.9277 0.0927 0.7985; 0.8126 0.0865 0.5598; 0.9368 0.0880 0.3186; 0.8187 0.0988 0.0798; 0.6140 0.8938 0.8758; 0.6318 0.8916 0.6248; 0.6150 0.8924 0.3757; 0.6311 0.8958 0.1256; 0.6820 0.6584 0.8190; 0.5662 0.6584 0.5690; 0.6828 0.6605 0.3205; 0.5669 0.6595 0.0734; 0.6157 0.3944 0.8737; 0.6324 0.3928 0.6241; 0.6145 0.3943 0.3753; 0.6352 0.3930 0.1242; 0.6782 0.1578 0.8215; 0.5650 0.1581 0.5722; 0.6818 0.1598 0.3215; 0.5612 0.1590 0.0702; 0.3685 0.8525 0.8764; 0.3811 0.8533 0.6268; 0.3655 0.8528 0.3760; 0.3835 0.8554 0.1261; 0.4346 0.5910 0.8196; 0.3174 0.5904 0.5673; 0.4323 0.5890 0.3170; 0.3163 0.5856 0.0661; 0.3715 0.3582 0.8686; 0.3853 0.3544 0.6207; 0.3635 0.3567 0.3703; 0.3888 0.3574 0.1192; 0.4245 0.0961 0.8257; 0.3143 0.0891 0.5732; 0.4298 0.0893 0.3215; 0.3004 0.0896 0.0730; 0.1246 0.8826 0.8713; 0.1308 0.8948 0.6238; 0.1152 0.8934 0.3772; 0.1383 0.8839 0.1314; 0.1820 0.6535 0.8243; 0.0686 0.6581 0.5722; 0.1840 0.6582 0.3231; 0.0716 0.6469 0.0789; 0.1210 0.3907 0.8745; 0.1335 0.3926 0.6235; 0.1143 0.3989 0.3758; 0.1333 0.3559 0.1217; 0.1706 0.1508 0.8373; 0.0653 0.1615 0.5664; 0.1785 0.1575 0.3175"}}, "notes_on_the_results": {"doubts": ["The methods disagree widely on the tetragonal phase's mean static permittivity: from 50.5 to 82.4."]}, "run_times": ["one phase's search with PET-MAD, and its r²SCAN+rVV10 relaxations in our DFT code, 3 runs (95 atoms): 472 to 673 s each on 4 vCPUs (AMD EPYC).", "one phase's search with PET-MAD, and its r²SCAN+rVV10 relaxations in our DFT code, 3 runs (95 atoms): 590 to 1,316 s each on 8 vCPUs (AMD EPYC).", "one phase's r²SCAN+rVV10 relaxations in our DFT code as a clamped film, with starts and steps from PET-MAD, 3 runs (95 atoms): 163 to 254 s each on 8 vCPUs (AMD EPYC).", "r²SCAN+rVV10 relaxations and responses to fields and strains, for 3 phases, in our DFT code (95 atoms): 2,733 s on 16 vCPUs (AMD EPYC).", "the phases relaxed again in r²SCAN, in our DFT code, with steps from PET-MAD (95 atoms): 230 s on 8 vCPUs (AMD EPYC).", "r²SCAN relaxations and responses to fields and strains, for 3 phases, in our DFT code (95 atoms): 2,105 s on 16 vCPUs (AMD EPYC).", "the phases relaxed again in PBEsol, in our DFT code, with steps from PET-MAD (95 atoms): 176 s on 8 vCPUs (AMD EPYC).", "PBEsol relaxations and responses to fields and strains, for 3 phases, in our DFT code (95 atoms): 1,740 s on 16 vCPUs (AMD EPYC).", "the phases relaxed again in LDA, in our DFT code, with steps from PET-MAD (95 atoms): 263 s on 8 vCPUs (AMD EPYC).", "LDA relaxations and responses to fields and strains, for 3 phases, in our DFT code (95 atoms): 1,378 s on 16 vCPUs (AMD EPYC).", "HSE06 single points in our DFT code, with a search for lower electronic states (95 atoms): 29 s on one H200."]}